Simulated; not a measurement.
{"formula": "Sr3In2P4", "space_group": "Pnnm", "property": "shifts of the vibrations at Γ with pressure", "method": {"name": "harmonic modes at Γ, from force constants by displacements in r²SCAN+rVV10, in cells with 2% less and more volume, with the shape and atoms relaxed", "program": "The DFT code, with our own scripts for the modes and their slopes", "known_error": "In our tests on 14 insulators without moments, half of 62 measured slopes, all under 10 cm⁻¹ per GPa, were met within 0.4, and nine in ten within 1.1."}, "notes": ["A Grüneisen parameter is −d ln ν/d ln V, and a slope is that times the frequency over the bulk modulus, both at zero pressure and 0 K.", "Under 50 cm⁻¹ neither a Grüneisen parameter nor a slope counts as a value, since a small error in the forces can change them much.", "In our tests, two codes' Grüneisen parameters differed by up to 0.15 for lines above 170 cm⁻¹, and mostly by up to 0.4 for those from 90 to 150, and none under 90 was compared. For a line near 90 cm⁻¹ that pressure softens fast, they were −5.9 and −4.4.", "Polar modes are taken at their transverse frequencies."], "caution": "The crystal's structure or ground state is in some doubt; see the notes after the results.", "values": {"highest_mode_slope_cm-1_per_GPa": 5.8, "highest_mode_gruneisen_parameter": 0.82, "least_gruneisen_parameter_of_modes_from_50_cm-1": 0.2, "modes": [{"frequency_cm-1": 40, "symmetry": "B2u", "allowed_in": "infrared", "gruneisen_parameter": null, "slope_cm-1_per_GPa": null, "kinetic_energy_and_motion": "In 53%, Sr 25%, P 22%"}, {"frequency_cm-1": 56, "symmetry": "Ag", "allowed_in": "Raman", "gruneisen_parameter": 0.8, "slope_cm-1_per_GPa": 0.9, "kinetic_energy_and_motion": "Sr 90%"}, {"frequency_cm-1": 59, "symmetry": "B2g", "allowed_in": "Raman", "gruneisen_parameter": 1.2, "slope_cm-1_per_GPa": 1.5, "kinetic_energy_and_motion": "In 59%, Sr 29%"}, {"frequency_cm-1": 60, "symmetry": "Au", "allowed_in": "neither Raman nor infrared", "gruneisen_parameter": 1.7, "slope_cm-1_per_GPa": 2.2, "kinetic_energy_and_motion": "In 58%, Sr 28%"}, {"frequency_cm-1": 63, "symmetry": "B3u", "allowed_in": "infrared", "gruneisen_parameter": 1.2, "slope_cm-1_per_GPa": 1.6, "kinetic_energy_and_motion": "Sr 78%, In 16%"}, {"frequency_cm-1": 73, "symmetry": "B3g", "allowed_in": "Raman", "gruneisen_parameter": 0.8, "slope_cm-1_per_GPa": 1.4, "kinetic_energy_and_motion": "In 88%"}, {"frequency_cm-1": 88, "symmetry": "Ag", "allowed_in": "Raman", "gruneisen_parameter": 0.2, "slope_cm-1_per_GPa": 0.4, "kinetic_energy_and_motion": "In 46%, Sr 37%, P 17%"}, {"frequency_cm-1": 89, "symmetry": "B3u", "allowed_in": "infrared", "gruneisen_parameter": 1.1, "slope_cm-1_per_GPa": 2.1, "kinetic_energy_and_motion": "In 64%, Sr 20%, P 16%"}, {"frequency_cm-1": 91, "symmetry": "B2u", "allowed_in": "infrared", "gruneisen_parameter": 1.4, "slope_cm-1_per_GPa": 2.8, "kinetic_energy_and_motion": "Sr 88%"}, {"frequency_cm-1": 91, "symmetry": "B1g", "allowed_in": "Raman", "gruneisen_parameter": 0.8, "slope_cm-1_per_GPa": 1.5, "kinetic_energy_and_motion": "Sr 74%, In 22%"}, {"frequency_cm-1": 96, "symmetry": "Au", "allowed_in": "neither Raman nor infrared", "gruneisen_parameter": 0.8, "slope_cm-1_per_GPa": 1.6, "kinetic_energy_and_motion": "Sr 66%, In 22%"}, {"frequency_cm-1": 99, "symmetry": "B2g", "allowed_in": "Raman", "gruneisen_parameter": 1.2, "slope_cm-1_per_GPa": 2.6, "kinetic_energy_and_motion": "Sr 62%, In 33%"}, {"frequency_cm-1": 101, "symmetry": "B3g", "allowed_in": "Raman", "gruneisen_parameter": 1.5, "slope_cm-1_per_GPa": 3.2, "kinetic_energy_and_motion": "Sr 89%"}, {"frequency_cm-1": 105, "symmetry": "B1u", "allowed_in": "infrared", "gruneisen_parameter": 1.0, "slope_cm-1_per_GPa": 2.3, "kinetic_energy_and_motion": "In 51%, Sr 45%"}, {"frequency_cm-1": 107, "symmetry": "B1g", "allowed_in": "Raman", "gruneisen_parameter": 0.7, "slope_cm-1_per_GPa": 1.7, "kinetic_energy_and_motion": "In 71%, P 21%"}, {"frequency_cm-1": 107, "symmetry": "B3u", "allowed_in": "infrared", "gruneisen_parameter": 1.1, "slope_cm-1_per_GPa": 2.4, "kinetic_energy_and_motion": "Sr 82%"}, {"frequency_cm-1": 109, "symmetry": "Ag", "allowed_in": "Raman", "gruneisen_parameter": 0.9, "slope_cm-1_per_GPa": 2.1, "kinetic_energy_and_motion": "In 75%"}, {"frequency_cm-1": 115, "symmetry": "B1u", "allowed_in": "infrared", "gruneisen_parameter": 1.8, "slope_cm-1_per_GPa": 4.4, "kinetic_energy_and_motion": "Sr 90%"}, {"frequency_cm-1": 117, "symmetry": "B1g", "allowed_in": "Raman", "gruneisen_parameter": 1.0, "slope_cm-1_per_GPa": 2.6, "kinetic_energy_and_motion": "Sr 50%, In 41%"}, {"frequency_cm-1": 118, "symmetry": "B3u", "allowed_in": "infrared", "gruneisen_parameter": 1.4, "slope_cm-1_per_GPa": 3.5, "kinetic_energy_and_motion": "Sr 79%"}, {"frequency_cm-1": 120, "symmetry": "Au", "allowed_in": "neither Raman nor infrared", "gruneisen_parameter": 1.8, "slope_cm-1_per_GPa": 4.7, "kinetic_energy_and_motion": "Sr 87%"}, {"frequency_cm-1": 120, "symmetry": "B2u", "allowed_in": "infrared", "gruneisen_parameter": 1.1, "slope_cm-1_per_GPa": 2.8, "kinetic_energy_and_motion": "Sr 74%, In 20%"}, {"frequency_cm-1": 135, "symmetry": "B1g", "allowed_in": "Raman", "gruneisen_parameter": 0.6, "slope_cm-1_per_GPa": 1.7, "kinetic_energy_and_motion": "Sr 52%, In 31%, P 16%"}, {"frequency_cm-1": 143, "symmetry": "Ag", "allowed_in": "Raman", "gruneisen_parameter": 1.2, "slope_cm-1_per_GPa": 3.8, "kinetic_energy_and_motion": "Sr 53%, In 32%"}, {"frequency_cm-1": 143, "symmetry": "B2u", "allowed_in": "infrared", "gruneisen_parameter": 1.4, "slope_cm-1_per_GPa": 4.5, "kinetic_energy_and_motion": "Sr 73%, In 19%"}, {"frequency_cm-1": 160, "symmetry": "B3u", "allowed_in": "infrared", "gruneisen_parameter": 1.5, "slope_cm-1_per_GPa": 5.2, "kinetic_energy_and_motion": "Sr 52%, P 46%"}, {"frequency_cm-1": 166, "symmetry": "B2u", "allowed_in": "infrared", "gruneisen_parameter": 1.4, "slope_cm-1_per_GPa": 4.9, "kinetic_energy_and_motion": "Sr 73%, P 19%"}, {"frequency_cm-1": 170, "symmetry": "Ag", "allowed_in": "Raman", "gruneisen_parameter": 1.11, "slope_cm-1_per_GPa": 4.1, "kinetic_energy_and_motion": "P 77%, In 16%"}, {"frequency_cm-1": 174, "symmetry": "B2u", "allowed_in": "infrared", "gruneisen_parameter": 0.81, "slope_cm-1_per_GPa": 3.0, "kinetic_energy_and_motion": "P 67%, In 17%, Sr 16%"}, {"frequency_cm-1": 176, "symmetry": "B1g", "allowed_in": "Raman", "gruneisen_parameter": 0.97, "slope_cm-1_per_GPa": 3.7, "kinetic_energy_and_motion": "P 81%"}, {"frequency_cm-1": 177, "symmetry": "B3u", "allowed_in": "infrared", "gruneisen_parameter": 0.87, "slope_cm-1_per_GPa": 3.3, "kinetic_energy_and_motion": "P 40%, Sr 37%, In 22%"}, {"frequency_cm-1": 212, "symmetry": "B2g", "allowed_in": "Raman", "gruneisen_parameter": 1.4, "slope_cm-1_per_GPa": 6.4, "kinetic_energy_and_motion": "P 94%"}, {"frequency_cm-1": 212, "symmetry": "B3g", "allowed_in": "Raman", "gruneisen_parameter": 1.4, "slope_cm-1_per_GPa": 6.4, "kinetic_energy_and_motion": "P 93%"}, {"frequency_cm-1": 224, "symmetry": "Au", "allowed_in": "neither Raman nor infrared", "gruneisen_parameter": 1.54, "slope_cm-1_per_GPa": 7.5, "kinetic_energy_and_motion": "P 81%, Sr 18%"}, {"frequency_cm-1": 224, "symmetry": "B1u", "allowed_in": "infrared", "gruneisen_parameter": 1.56, "slope_cm-1_per_GPa": 7.6, "kinetic_energy_and_motion": "P 80%, Sr 20%"}, {"frequency_cm-1": 244, "symmetry": "B2u", "allowed_in": "infrared", "gruneisen_parameter": 0.99, "slope_cm-1_per_GPa": 5.2, "kinetic_energy_and_motion": "P 82%; stretches In–P"}, {"frequency_cm-1": 252, "symmetry": "B1u", "allowed_in": "infrared", "gruneisen_parameter": 1.31, "slope_cm-1_per_GPa": 7.2, "kinetic_energy_and_motion": "P 89%; stretches In–P"}, {"frequency_cm-1": 253, "symmetry": "B2g", "allowed_in": "Raman", "gruneisen_parameter": 1.3, "slope_cm-1_per_GPa": 7.1, "kinetic_energy_and_motion": "P 89%; stretches In–P"}, {"frequency_cm-1": 255, "symmetry": "Au", "allowed_in": "neither Raman nor infrared", "gruneisen_parameter": 1.31, "slope_cm-1_per_GPa": 7.3, "kinetic_energy_and_motion": "P 90%; stretches In–P"}, {"frequency_cm-1": 255, "symmetry": "B3g", "allowed_in": "Raman", "gruneisen_parameter": 1.31, "slope_cm-1_per_GPa": 7.2, "kinetic_energy_and_motion": "P 90%; stretches In–P"}, {"frequency_cm-1": 257, "symmetry": "B3u", "allowed_in": "infrared", "gruneisen_parameter": 0.99, "slope_cm-1_per_GPa": 5.5, "kinetic_energy_and_motion": "P 88%; stretches In–P"}, {"frequency_cm-1": 258, "symmetry": "Ag", "allowed_in": "Raman", "gruneisen_parameter": 0.91, "slope_cm-1_per_GPa": 5.1, "kinetic_energy_and_motion": "P 83%, In 17%; stretches In–P"}, {"frequency_cm-1": 275, "symmetry": "B2u", "allowed_in": "infrared", "gruneisen_parameter": 0.83, "slope_cm-1_per_GPa": 5.0, "kinetic_energy_and_motion": "P 81%, In 19%; stretches In–P"}, {"frequency_cm-1": 279, "symmetry": "B1g", "allowed_in": "Raman", "gruneisen_parameter": 0.8, "slope_cm-1_per_GPa": 4.8, "kinetic_energy_and_motion": "P 86%; stretches In–P"}, {"frequency_cm-1": 282, "symmetry": "B3u", "allowed_in": "infrared", "gruneisen_parameter": 0.97, "slope_cm-1_per_GPa": 6.0, "kinetic_energy_and_motion": "P 87%; stretches In–P"}, {"frequency_cm-1": 294, "symmetry": "Ag", "allowed_in": "Raman", "gruneisen_parameter": 0.69, "slope_cm-1_per_GPa": 4.4, "kinetic_energy_and_motion": "P 96%; stretches In–P"}, {"frequency_cm-1": 301, "symmetry": "B2u", "allowed_in": "infrared", "gruneisen_parameter": 1.08, "slope_cm-1_per_GPa": 7.0, "kinetic_energy_and_motion": "P 93%; stretches In–P"}, {"frequency_cm-1": 302, "symmetry": "B1g", "allowed_in": "Raman", "gruneisen_parameter": 0.7, "slope_cm-1_per_GPa": 4.6, "kinetic_energy_and_motion": "P 91%; stretches In–P"}, {"frequency_cm-1": 309, "symmetry": "Ag", "allowed_in": "Raman", "gruneisen_parameter": 1.22, "slope_cm-1_per_GPa": 8.2, "kinetic_energy_and_motion": "P 93%; stretches In–P"}, {"frequency_cm-1": 310, "symmetry": "B1g", "allowed_in": "Raman", "gruneisen_parameter": 1.23, "slope_cm-1_per_GPa": 8.3, "kinetic_energy_and_motion": "P 91%; stretches In–P"}, {"frequency_cm-1": 324, "symmetry": "B3u", "allowed_in": "infrared", "gruneisen_parameter": 0.82, "slope_cm-1_per_GPa": 5.8, "kinetic_energy_and_motion": "P 85%; stretches In–P"}], "bulk_modulus_GPa": 46, "percent_change_of_axes_for_1_percent_of_volume": {"a": 0.66, "b": 0.18, "c": 0.16}}, "structure": {"cell": {"a": 6.849, "b": 16.289, "c": 4.297}, "sites": [["Sr", "2a", 0, 0, 0], ["Sr", "4g", 0.2883, 0.1985, 0], ["In", "4g", 0.1341, 0.4146, 0], ["P", "4g", 0.2388, 0.5676, 0], ["P", "4g", 0.2453, 0.8339, 0]], "relaxed_in": "r²SCAN+rVV10", "starting_structure": "a calculated one from the Materials Project"}, "ground_state": {"method": "r²SCAN+rVV10", "program": "dft", "energy_above_hull_meV_per_atom": 0, "magnetic_order": "none"}, "notes_on_the_results": {"notes": ["A separate calculation of its harmonic spectrum, by frozen waves, found no imaginary mode at its own wavevectors.", "The remaining notes are on the crystal's structure and ground state.", "Learned potentials relaxed some other structures of this formula and put them higher, and DFT didn't calculate them, so one may still be lower.", "At its size, the gap in r²SCAN+rVV10 is typically 20 to 40% too narrow, by our tests, and can be under half the real one."]}, "run_times": {"this_property": ["r²SCAN+rVV10 relaxation in a fixed cell, 8 runs (18 atoms, 84 k-points): from 14 s (2 steps) to 24 s (4 steps) on 16 vCPUs (AMD EPYC), summing to 2.5 min.", "r²SCAN+rVV10 finite-difference Γ-point phonons with their ground state, 4 runs (18 atoms): from 1.9 min (48 k-points) to 7.0 min (216 k-points) on 16 vCPUs (AMD EPYC), summing to 22 min.", "Together these used 6.5 vCPU-hours."]}}